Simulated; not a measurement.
{"formula": "Mg5CdO6", "space_group": "C2/m", "property": "point defect", "of": {"defect": "Al on Mg's site", "site": ["Mg", "2a", 0, 0, 0]}, "method": {"name": "DD-RSH-CAM supercell at one k-point, with the atoms held where r²SCAN left them after a search in PBEsol, and corrected for its size", "program": "VASP 6.6.1, with our DFT code for the band gap and the permittivities, and pydefect 0.10.1 for the correction", "known_error": "Seventeen donors' levels were 0.19 eV from measured ones on average, but the six deeper than 0.1 eV were 0.4 off and the worst 1.7."}, "notes": ["Charges from +1 to −1 were calculated, in a supercell of 96 atoms whose images lie 10.6 Å apart. There, at one mean-value k-point, away from Γ, VASP relaxed twelve defect structures with PBEsol, and then, with r²SCAN, the best at each charge that the defect held. A relaxation stops, often at its first step in the second functional, once it is predicted to gain under 4 meV more in the first or 8 meV in the second, and that gain is counted. One that runs out of steps may have up to 50 meV left. The size correction (after Kumagai and Oba) uses a static permittivity of 12.3 to 13.0 by axis. Of three sites it is on the one that is lowest at a charge of +1, by 0.00 and 0.10 eV in PBEsol. Its other charges were started only there, and on another site its levels may differ.", "Only the nearest neighbours are listed, so longer bonds may be left out.", "The remaining notes are on the crystal's structure and ground state.", "The gap in r²SCAN is typically 20 to 30% too narrow, by our tests."], "caution": "Some of these results are doubtful; see the notes after them.", "values": {"host_band_gap_eV": 6.24, "stable_charges": [1, 0], "transition_levels": [{"charges": "+1/0", "above_valence_band_eV": 6.22, "below_conduction_band_eV": 0.03, "kind": "shallow donor"}]}, "structure": {"cell": {"a": 5.284, "b": 9.145, "c": 5.275, "beta": 109.63}, "sites": [["Mg", "2a", 0, 0, 0], ["Mg", "4g", 0, 0.3331, 0], ["Mg", "4h", 0, 0.1675, 0.5], ["Cd", "2d", 0, 0.5, 0.5], ["O", "4i", 0.2371, 0, 0.7657], ["O", "8j", 0.2373, 0.1761, 0.2434]], "relaxed_in": "r²SCAN", "starting_structure": "a calculated one from the Alexandria database"}, "ground_state": {"method": "r²SCAN", "program": "our DFT code", "energy_above_hull_meV_per_atom": 55, "magnetic_order": "none"}, "notes_on_the_results": {"notes": ["VASP then ran DD-RSH-CAM on two of the defect's structures and on the perfect cell, with the atoms held. Those are the states that were stable in r²SCAN or might become so, and the hybrid hasn't tested any other charge. The valence-band top is the perfect cell's highest level, moved by r²SCAN's step from its k-point to the true top, and the gap of 6.2 eV is DD-RSH-CAM's by our DFT code. DD-RSH-CAM's share of exact exchange falls from 100% at short range to 30% at long range, which is the inverse of the crystal's electronic permittivity, and is half way between at 0.3 Å.", "As the Fermi level rises through the gap, the defect's charge goes from +1 to 0. (+1/0) is shallow: no deeper state of its electron was found, and a hydrogen-like model with a calculated band mass of 0.34 free-electron masses binds it by roughly 0.029 eV. No negative state was found to be stable in the gap.", "Counting from the valence-band top, the study from r²SCAN's energies, in HSE06's gap of 4.6 eV, has (+1/0) shallow, about 0.029 eV from the conduction-band bottom by a hydrogen-like model.", "At a charge of +1, it has 6 O at 1.92 to 2.02 Å, where Mg had 6 O at 2.03 to 2.18 Å.", "In DD-RSH-CAM some of the charge is in a band at a charge of 0, so that state is left out.", "At a charge of −1 the extra electrons spread widely from each of the search's usual starting structures that settled in PBEsol, whose conduction band lies too low. So four distorted starting structures were relaxed again at a k-point where that band lies 0.78 eV higher. None gave a settled structure with those electrons localised in the gap. A DX centre isn't ruled out.", "These further numbers aren't settled. A state at a charge of 0 isn't counted, since some of the charge is in a band. If it is counted, then by DD-RSH-CAM's own states, at +1 and 0, (+1/0) lies 0.13 eV inside the conduction band. The energy of so spread an electron depends on the cell. At its one k-point, the perfect crystal's lowest empty level lies 0.88 eV above the conduction-band bottom, and the electron gains up to 0.53 eV by exchange with itself.", "A shallow level's depth isn't the hybrid's own, since the model takes its mass and permittivity from the study in r²SCAN. In our tests on nine oxides of Zn, Cd or main-group metals, DD-RSH-CAM's gap was always wider than the measured one, by 0.7 eV on average. So this gap may be too wide, and levels may lie nearer one edge or both than is given."]}, "run_times": {"this_property": ["Our DFT code, r²SCAN DFPT permittivity and Born charges with their ground state (12 atoms, 100 k-points, further k-points of its own for the field's response): 13 s on 16 vCPUs (AMD EPYC).", "Our DFT code, RPA@r²SCAN dielectric matrix at one q-point with its ground state (12 atoms, 5 k-points, 1,078 empty bands, 150 eV screening cutoff): 12 s on 16 vCPUs (AMD EPYC).", "Our DFT code, DD-RSH-CAM single point (12 atoms, 36 k-points): 20 s on 16 vCPUs (AMD EPYC).", "Our DFT code, DD-RSH-CAM's screened stand-in single point with band energies (12 atoms, 36 k-points, bands at 1 k-point): 21 s on 16 vCPUs (AMD EPYC).", "Our DFT code, r²SCAN single point (12 atoms, 100 k-points): 6 s on 4 vCPUs (AMD EPYC).", "Our DFT code, HSE06 single point with band energies (12 atoms, 36 k-points, bands at 1 k-point): 17 s on 16 vCPUs (AMD EPYC).", "Our DFT code, r²SCAN single point with band energies (12 atoms, 180 k-points, bands at 4 k-points): 9 s on 4 vCPUs (AMD EPYC).", "Our DFT code, r²SCAN DFPT Γ-point phonons, permittivity and Born charges with their ground state (12 atoms, 100 k-points, further k-points of its own for the field's response): 24 s on 16 vCPUs (AMD EPYC).", "pydefect, finite-size charge corrections, 15 runs: 2 to 3 s each on 4 vCPUs, summing to 38 s.", "Its runs, timed or not, include those on the perfect crystal, and the semilocal search for the defect's structures."]}}